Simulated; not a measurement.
{"formula": "Gd2W3O12", "space_group": "Pbcn", "property": "electric field gradients and quadrupole couplings", "method": {"name": "r²SCAN", "program": "dft", "known_error": "In our tests on 74 crystals, none a known magnet or with a U, 83 quadrupole couplings lay typically 10% from the measured ones, but small ones can be far off, and in four salts with nearly degenerate d orbitals Fe's Mössbauer splittings were mostly 1.6 to 3 times too large."}, "notes": ["The gradients are for atoms at rest. Vzz is the tensor's principal value of largest size. A coupling is the size of eQVzz/h, for the isotope's tabulated quadrupole moment Q (Stone, IAEA, INDC(NDS)-0833, 2021). A site's number counts its element's sites in the structure's order.", "Spin–orbit coupling is left out, which can move the gradients at and beside Gd and W. In our tests it moved some heavy elements' by next to nothing, and Bi's in Bi₂Se₃ by over half.", "The gradient at Gd is less sure than the known error says: in our tests on three metals, Gd's was 0.4 to 1.6 times the measured one.", "We haven't compared a gradient at W1 and W2 with measurement, so the known error doesn't cover it.", "The gradients are those of the magnetic state, whose order, uneven filling of the orbitals or slight distortion can give a site a gradient or an asymmetry that the structure's symmetry forbids. Where it makes a site's atoms differ, the largest is given. An NQR line leaves out the hyperfine field of that order, which would split it.", "The remaining notes are on the crystal's structure and ground state.", "In a wide-gap oxide of Ti, V, Nb, Ta, Mo or W, the gap in r²SCAN is typically 0 to 15% below the measured edge of absorption, by our tests.", "r²SCAN can choose the wrong magnetic order, or give one to a crystal that really has none."], "caution": "The crystal's structure or ground state is in some doubt; see the notes after the results.", "structure": {"cell": {"a": 14.23, "b": 10.165, "c": 10.266}, "sites": [["Gd", "8d", 0.1178, 0.2508, 0.0312], ["W", "4c", 0, 0.5254, 0.25], ["W", "8d", 0.1425, 0.1095, 0.3853], ["O", "8d", 0.0342, 0.1807, 0.433], ["O", "8d", 0.0614, 0.3741, 0.8628], ["O", "8d", 0.0816, 0.4241, 0.1661], ["O", "8d", 0.1386, 0.0628, 0.9128], ["O", "8d", 0.1607, 0.1401, 0.2169], ["O", "8d", 0.2351, 0.1801, 0.4778]], "relaxed_in": "r²SCAN", "starting_structure": "a calculated one from the Alexandria database"}, "values": {"sites": {"Gd": {"Vzz_1e21_V_per_m2": 4.31, "asymmetry": 0.28, "isotope": "155Gd", "quadrupole_coupling_size_MHz": 132, "highest_NQR_line_MHz": 67.0}, "W1": {"Vzz_1e21_V_per_m2": 1.74, "asymmetry": 0.21}, "W2": {"Vzz_1e21_V_per_m2": 2.14, "asymmetry": 0.36}, "O1": {"Vzz_1e21_V_per_m2": 2.01, "asymmetry": 0.03, "Vzz_axis": "towards a neighbouring W", "isotope": "17O", "quadrupole_coupling_size_MHz": 1.25, "highest_NQR_line_MHz": 0.373}, "O2": {"Vzz_1e21_V_per_m2": 2.09, "asymmetry": 0.05, "Vzz_axis": "towards a neighbouring W", "isotope": "17O", "quadrupole_coupling_size_MHz": 1.3, "highest_NQR_line_MHz": 0.389}, "O3": {"Vzz_1e21_V_per_m2": 1.94, "asymmetry": 0.04, "Vzz_axis": "towards a neighbouring W", "isotope": "17O", "quadrupole_coupling_size_MHz": 1.2, "highest_NQR_line_MHz": 0.361}, "O4": {"Vzz_1e21_V_per_m2": 2.0, "asymmetry": 0.07, "Vzz_axis": "towards a neighbouring W", "isotope": "17O", "quadrupole_coupling_size_MHz": 1.24, "highest_NQR_line_MHz": 0.372}, "O5": {"Vzz_1e21_V_per_m2": 1.91, "asymmetry": 0.12, "Vzz_axis": "towards a neighbouring W", "isotope": "17O", "quadrupole_coupling_size_MHz": 1.18, "highest_NQR_line_MHz": 0.353}, "O6": {"Vzz_1e21_V_per_m2": 2.04, "asymmetry": 0.04, "Vzz_axis": "towards a neighbouring W", "isotope": "17O", "quadrupole_coupling_size_MHz": 1.26, "highest_NQR_line_MHz": 0.379}}}, "ground_state": {"method": "r²SCAN", "program": "dft", "energy_above_hull_meV_per_atom": 32, "magnetic_order": "antiferromagnetic", "kind_of_order_is_decided_in_this_method": false}, "notes_on_the_results": {"notes": ["By Löwdin's projections, O1's p orbital along the axis of Vzz holds 1.56 electrons, and the two across it 1.67 each on average; O2's p orbital along the axis of Vzz holds 1.56 electrons, and the two across it 1.67 each on average; O6's p orbital along the axis of Vzz holds 1.56 electrons, and the two across it 1.67 each on average. These counts move charge from anions to cations, so they compare only between sites with like neighbours, and to about 0.03 electron. In our tests an imbalance of under 0.2 electron followed the gradient poorly.", "The remaining notes are on the crystal's structure and ground state.", "The crystal lies 32 meV per atom above another structure of this formula, one from the Materials Project in space group C2/c.", "The magnetic order is undecided, since the lowest states are too close to rank with confidence."]}, "run_times": {"this_property": ["r²SCAN single point with electric field gradients (68 atoms, 36 k-points, spin-polarised): 15 min on 16 vCPUs (Intel Xeon).", "r²SCAN single point (68 atoms, 36 k-points, spin-polarised): 13 min on 16 vCPUs (Intel Xeon).", "Together these used 7.5 vCPU-hours."]}}